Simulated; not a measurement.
{"material": "amorphous SiO₂/largely crystalline HfO₂ with an oxide layer of Sn", "family": "dipole layers between amorphous silica and largely crystalline hafnia", "design": {"dopant": "Sn", "codopant": null, "share": 50}, "added_cations_1e14_per_cm2": {"Sn": 7.26}, "method": "Learned potentials made this structure. NEP89 quenched the two films, and PET-MAD relaxed them, and then, with every mass set to 25 u, melted the middle of the stack at 5000 K, held it at 3200 K for 4.5 ps, cooled it to 1400 K in 9 ps and then to 100 K, and relaxed it. r²SCAN at 500 eV (PAW, Γ point, dipole correction) then relaxed it for up to 12 steps, towards 0.12 eV/Å. Atoms tagged 0 stayed where the potentials put them, and those tagged 2 moved as one body. The undoped stacks' and crystalline oxides' values were calculated beforehand in the DFT code, with the same PAW files. A threshold shift is the vacuum step of a blank, which is the same stack with a layer of HfO₂, less this stack's.", "check_against_measurements": "This method missed its check: for six elements, differences between mean shifts were 0.32 V off, where 0.25 was allowed and predicting no change gives 0.44. That supports a large change's direction, and not its size. The other quantities are unchecked. No measured shift was compared for Sn.", "limits": "There is no silicon channel, gate metal or fixed charge, and the layer was put at the interface by hand. The potentials have no explicit long-range electrostatics. PET-MAD's energies favour large dipoles more than r²SCAN's do, so it probably exaggerates differences between layers. The slab's free faces can set its gap. The melt's height is fixed by an assumed volume for each oxide, which the added thickness mostly repeats.", "note": "This is one small glass. Its step scatters from glass to glass by 0.6 to 1.2 V, depending on the layer, so only the mean of many is a prediction. A state's shares are as the DFT code divides it among the atoms, and another division would give other shares.", "zero_of_the_shifts": "The blank only adds HfO₂ to HfO₂, which should shift nothing, yet its vacuum step lies 0.26 ± 0.05 V from that of the stack with no layer, for an unknown cause. So the zero of these shifts is unsure by about that much, and those from the blank were mostly more negative than the measured ones. This layer's mean shift is negative from the blank and positive from the stack with no layer, so the calculation doesn't show which way it moves a threshold.", "threshold_shift_of_all_cells_V": {"mean": -0.005, "standard_error": 0.066, "cells": 121, "mean_from_the_stack_with_no_layer": 0.246}, "left_out_of_the_mean_because": "the gap was under 0.2 eV", "r2SCAN": {"vacuum_step_hafnia_less_silica_eV": -0.904, "slab_gap_eV": 0.185, "highest_filled_state_shares": {"O": 0.95, "Si": 0.0, "Hf": 0.05, "Sn": 0.0}, "lowest_empty_state_shares": {"O": 0.54, "Si": 0.02, "Hf": 0.0, "Sn": 0.44}, "threshold_shift_V": -0.771, "largest_force_left_eV_per_angstrom": 0.738, "dopants": {"Sn": {"effective_coordination_number": 4.82, "oxygen_bond_angstrom": 2.01, "share_of_its_oxygens_on_Si": 0.25, "share_of_its_oxygens_on_Hf": 0.57}}, "Si_O_Si_bridges": 43, "oxygens_on_one_Si": 10, "O_O_bonds": 0}, "structure_from_the_learned_potentials": {"cell_angstrom": [10.5, 10.5, 30.0], "elements": "O O O Si O O O Si Si Si O O O O Si O O O O O O O O O O Si Si O O O Si Si O Si O O Si O O O Si Si Si O Si O O Si O O O O O O O O Si O Si O O Si Si O Si O Si Si O Si O O O Hf O O Hf O O Hf O O O Hf O O Hf Hf Hf O O Hf Hf O O O Hf Hf O O O O O O O Hf O Hf Hf Hf O O O O O O O Hf O O Hf O O Hf O Hf O O O Hf Hf O Hf O O O O O O O O Hf Hf O O O O O O Sn O O Sn Sn Sn Sn O O O Sn O Sn O Sn O O O O", "tags": "100111011010110110000010100110101110001000001010011100100010110000110111221221111112122221112211212222122111121212221111221121111111212112222121111111111111111111111111", "positions_angstrom": [[7.04, 2.714, 14.094], [8.244, 7.063, 5.418], [1.873, 1.411, 7.237], [2.72, 5.092, 11.509], [2.472, 6.214, 10.362], [3.773, 8.294, 11.881], [1.326, 9.439, 7.506], [7.146, 5.604, 11.382], [9.775, 2.688, 9.83], [7.905, 9.722, 8.713], [2.443, 0.295, 14.772], [9.821, 8.393, 6.696], [8.34, 5.917, 12.45], [9.698, 3.219, 12.847], [4.308, 3.884, 6.626], [1.672, 2.315, 13.25], [5.932, 2.896, 9.875], [9.495, 9.501, 9.043], [7.973, 9.884, 5.502], [5.726, 4.216, 5.903], [7.394, 2.097, 5.77], [3.8, 10.243, 7.731], [6.546, 1.196, 11.841], [7.485, 3.846, 7.819], [7.425, 5.734, 9.768], [7.238, 3.66, 6.206], [0.405, 1.994, 6.986], [0.477, 2.31, 10.827], [7.023, 3.987, 11.803], [1.698, 5.361, 7.973], [5.168, 7.765, 12.573], [2.68, 9.256, 8.354], [3.673, 3.958, 10.799], [3.41, 9.722, 11.183], [8.379, 2.091, 10.371], [7.784, 0.582, 7.832], [1.443, 4.853, 6.442], [3.001, 4.612, 5.932], [2.6, 4.379, 15.6], [8.394, 4.509, 5.428], [8.338, 4.94, 8.677], [3.43, 1.327, 7.626], [1.965, 6.646, 8.912], [0.536, 7.417, 8.969], [6.204, 10.215, 11.283], [4.382, 4.26, 8.23], [9.492, 4.27, 9.61], [0.031, 8.687, 8.098], [7.431, 8.528, 7.674], [2.385, 9.588, 9.927], [4.787, 10.259, 10.532], [6.175, 9.088, 12.443], [0.649, 3.451, 6.349], [0.347, 5.81, 5.639], [7.227, 9.736, 10.134], [4.195, 2.248, 6.539], [9.213, 5.822, 5.954], [9.158, 5.789, 7.581], [2.868, 1.259, 13.551], [9.852, 1.128, 6.106], [5.004, 7.328, 14.089], [0.673, 3.077, 12.264], [8.248, 0.815, 6.278], [3.086, 7.684, 8.293], [8.273, 8.459, 6.259], [10.147, 2.132, 8.382], [0.803, 7.57, 15.595], [4.419, 3.304, 9.546], [3.798, 1.894, 9.098], [6.976, 2.529, 11.032], [8.03, 10.079, 17.262], [3.373, 5.571, 12.878], [9.233, 0.981, 22.307], [5.31, 9.818, 23.007], [5.194, 9.425, 20.985], [4.036, 2.675, 24.205], [5.509, 6.139, 22.695], [7.631, 4.466, 19.738], [9.543, 7.872, 21.899], [4.101, 4.417, 20.092], [2.514, 4.705, 18.927], [1.847, 6.828, 20.878], [0.189, 8.875, 16.368], [2.929, 7.701, 23.951], [0.451, 2.299, 20.527], [1.141, 4.351, 22.512], [5.403, 2.605, 22.665], [7.863, 0.939, 23.843], [0.472, 6.348, 22.495], [8.425, 5.788, 15.012], [5.309, 2.673, 20.496], [4.432, 0.65, 20.138], [2.689, 4.354, 23.814], [3.49, 9.656, 24.4], [9.024, 3.68, 22.019], [2.646, 10.07, 20.306], [0.071, 2.55, 22.772], [1.402, 0.902, 19.276], [6.108, 8.087, 23.496], [6.958, 5.926, 24.192], [3.895, 4.258, 22.169], [6.423, 4.324, 22.288], [3.107, 2.05, 19.344], [8.823, 9.46, 23.805], [1.235, 8.296, 23.042], [8.051, 6.643, 19.791], [8.583, 2.357, 18.653], [3.518, 8.48, 17.053], [9.507, 3.676, 19.992], [8.084, 7.56, 23.366], [10.426, 4.518, 18.36], [9.232, 2.608, 24.324], [3.966, 6.455, 16.863], [1.558, 2.684, 24.377], [1.659, 6.11, 24.256], [1.213, 0.692, 22.836], [2.418, 7.733, 15.374], [6.598, 2.842, 18.773], [7.939, 8.832, 19.606], [7.248, 6.783, 21.64], [10.32, 9.789, 22.243], [3.963, 7.728, 22.293], [5.873, 6.558, 11.674], [2.792, 3.401, 17.271], [6.247, 10.496, 24.582], [3.662, 5.904, 14.835], [6.093, 0.81, 18.95], [10.072, 5.608, 20.59], [4.616, 6.215, 20.559], [3.553, 8.12, 20.319], [1.039, 6.213, 19.114], [9.868, 7.37, 18.802], [7.995, 4.252, 23.69], [2.317, 10.118, 17.493], [6.526, 0.877, 22.278], [2.491, 7.626, 18.586], [5.292, 4.43, 18.36], [6.757, 2.691, 24.173], [9.388, 5.984, 23.702], [3.913, 0.879, 22.329], [4.114, 5.967, 24.214], [5.913, 6.186, 17.18], [2.788, 1.075, 23.975], [0.054, 9.953, 20.218], [6.253, 7.145, 18.922], [1.261, 4.519, 11.868], [0.625, 6.318, 16.666], [10.32, 0.516, 17.922], [9.839, 0.884, 15.257], [9.491, 5.169, 16.702], [5.651, 8.315, 16.726], [4.298, 2.296, 16.748], [8.724, 1.557, 16.725], [8.613, 7.577, 13.842], [8.385, 4.097, 13.928], [1.031, 0.345, 16.13], [6.874, 2.393, 16.768], [2.903, 0.311, 12.229], [4.453, 9.351, 18.716], [9.566, 9.29, 18.487], [1.379, 2.099, 17.261], [5.453, 2.808, 15.242], [7.936, 5.95, 17.609], [6.444, 9.325, 18.343], [5.418, 4.861, 15.419], [0.107, 7.223, 14.201], [4.263, 2.021, 13.824], [9.263, 3.443, 15.791]]}, "structure_after_r2SCAN": {"cell_angstrom": [10.5, 10.5, 30.0], "elements": "O O O Si O O O Si Si Si O O O O Si O O O O O O O O O O Si Si O O O Si Si O Si O O Si O O O Si Si Si O Si O O Si O O O O O O O O Si O Si O O Si Si O Si O Si Si O Si O O O Hf O O Hf O O Hf O O O Hf O O Hf Hf Hf O O Hf Hf O O O Hf Hf O O O O O O O Hf O Hf Hf Hf O O O O O O O Hf O O Hf O O Hf O Hf O O O Hf Hf O Hf O O O O O O O O Hf Hf O O O O O O Sn O O Sn Sn Sn Sn O O O Sn O Sn O Sn O O O O", "tags": "100111011010110110000010100110101110001000001010011100100010110000110111221221111112122221112211212222122111121212221111221121111111212112222121111111111111111111111111", "positions_angstrom": [[6.621, 2.718, 14.148], [8.244, 7.063, 5.418], [1.873, 1.411, 7.237], [2.6, 5.125, 11.525], [2.41, 6.259, 10.391], [3.848, 8.298, 11.879], [1.326, 9.439, 7.506], [7.127, 5.672, 11.236], [9.744, 2.716, 9.801], [7.905, 9.722, 8.713], [1.996, 0.407, 14.913], [9.821, 8.393, 6.696], [8.39, 6.562, 11.773], [9.631, 3.185, 12.918], [4.308, 3.884, 6.626], [1.611, 2.348, 13.234], [5.819, 2.991, 10.111], [9.495, 9.501, 9.043], [7.973, 9.884, 5.502], [5.726, 4.216, 5.903], [7.394, 2.097, 5.77], [3.8, 10.243, 7.731], [6.75, 1.221, 11.941], [7.485, 3.846, 7.819], [7.274, 5.7, 9.629], [7.238, 3.66, 6.206], [0.405, 1.994, 6.986], [0.393, 2.327, 10.852], [7.244, 4.113, 11.836], [1.698, 5.361, 7.973], [5.18, 7.718, 12.593], [2.68, 9.256, 8.354], [3.507, 3.974, 10.79], [3.401, 9.751, 11.28], [8.313, 2.154, 10.278], [7.784, 0.582, 7.832], [1.443, 4.853, 6.442], [3.001, 4.612, 5.932], [2.192, 4.642, 15.604], [8.394, 4.509, 5.428], [8.338, 4.94, 8.677], [3.43, 1.327, 7.626], [1.965, 6.646, 8.912], [0.536, 7.417, 8.969], [6.304, 10.255, 11.387], [4.382, 4.26, 8.23], [9.483, 4.314, 9.641], [0.031, 8.687, 8.098], [7.431, 8.528, 7.674], [2.484, 9.616, 9.949], [4.806, 10.439, 10.865], [6.36, 8.971, 12.471], [0.649, 3.451, 6.349], [0.347, 5.81, 5.639], [7.164, 9.768, 10.116], [4.195, 2.248, 6.539], [9.213, 5.822, 5.954], [9.158, 5.789, 7.581], [2.647, 1.188, 13.662], [9.852, 1.128, 6.106], [5.038, 7.33, 14.122], [0.597, 3.095, 12.272], [8.248, 0.815, 6.278], [3.086, 7.684, 8.293], [8.273, 8.459, 6.259], [10.147, 2.132, 8.382], [0.313, 8.011, 15.483], [4.344, 3.33, 9.577], [3.798, 1.894, 9.098], [7.009, 2.609, 11.101], [7.562, 10.29, 17.399], [3.208, 5.653, 12.9], [8.715, 1.271, 22.419], [4.792, 10.107, 23.12], [4.695, 9.698, 21.073], [3.518, 2.965, 24.317], [4.991, 6.428, 22.807], [7.201, 4.922, 19.617], [8.996, 8.148, 21.941], [3.536, 4.667, 20.215], [2.002, 5.018, 18.984], [1.348, 7.118, 20.993], [-0.186, 9.232, 16.412], [2.411, 7.99, 24.063], [-0.034, 2.628, 20.591], [0.623, 4.641, 22.624], [4.885, 2.894, 22.777], [7.345, 1.228, 23.955], [-0.046, 6.637, 22.607], [8.314, 5.57, 14.551], [4.835, 2.976, 20.591], [3.95, 0.937, 20.257], [2.171, 4.644, 23.926], [2.972, 9.945, 24.512], [8.5, 3.974, 22.081], [2.16, 10.393, 20.416], [-0.447, 2.839, 22.884], [0.958, 1.191, 19.389], [5.59, 8.376, 23.608], [6.44, 6.215, 24.304], [3.377, 4.548, 22.281], [5.905, 4.613, 22.4], [2.631, 2.386, 19.44], [8.305, 9.749, 23.917], [0.717, 8.585, 23.154], [7.65, 6.985, 20.036], [8.04, 2.597, 18.895], [2.984, 8.813, 17.124], [9.025, 3.99, 20.09], [7.566, 7.849, 23.478], [9.924, 4.917, 18.412], [8.714, 2.898, 24.436], [3.484, 6.776, 16.818], [1.04, 2.974, 24.489], [1.141, 6.399, 24.368], [0.695, 0.982, 22.948], [1.928, 7.992, 15.262], [6.078, 3.133, 18.887], [7.459, 9.145, 19.764], [6.716, 7.054, 21.77], [9.802, 10.078, 22.355], [3.445, 8.018, 22.405], [5.792, 6.452, 11.719], [2.35, 3.699, 17.324], [5.729, 10.785, 24.694], [3.312, 6.08, 14.871], [5.569, 1.079, 19.005], [9.557, 5.932, 20.696], [4.082, 6.489, 20.581], [3.052, 8.403, 20.432], [0.577, 6.528, 19.263], [9.378, 7.62, 18.732], [7.477, 4.541, 23.802], [1.833, 10.48, 17.635], [6.008, 1.166, 22.39], [1.964, 7.904, 18.635], [4.736, 4.681, 18.452], [6.239, 2.98, 24.285], [8.87, 6.274, 23.814], [3.395, 1.168, 22.441], [3.596, 6.256, 24.326], [5.381, 6.417, 17.331], [2.27, 1.364, 24.088], [-0.403, 10.216, 20.32], [5.91, 7.391, 19.003], [1.125, 4.565, 11.894], [-0.008, 6.603, 16.206], [9.839, 0.813, 18.037], [9.292, 1.268, 15.378], [9.008, 5.502, 16.749], [5.081, 8.655, 16.844], [3.808, 2.538, 16.804], [8.233, 1.713, 17.023], [8.353, 7.266, 13.561], [8.344, 3.531, 14.256], [0.553, 0.688, 16.216], [6.438, 2.669, 16.887], [2.702, 0.136, 12.413], [3.932, 9.551, 18.84], [9.092, 9.568, 18.654], [0.902, 2.449, 17.246], [5.052, 2.952, 15.345], [7.354, 6.414, 17.037], [5.94, 9.562, 18.475], [4.954, 4.988, 15.536], [-0.527, 8.132, 14.032], [4.065, 1.857, 13.998], [8.9, 3.614, 16.159]]}, "run_times": ["melt and quench of 2 cells with the learned potential PET-MAD, 64 runs (168 atoms): 2,210 to 6,397 s each on 4 vCPUs (AMD EPYC, Intel Xeon).", "r²SCAN relaxation, 126 runs (168 atoms): 108 to 1,826 s each on 16 vCPUs (AMD EPYC, Intel Xeon).", "HSE06 single point, 4 runs (168 atoms): 455 to 894 s each on 16 vCPUs (AMD EPYC, Intel Xeon)."]}